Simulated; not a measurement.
{"formula": "TiAs2O7", "space_group": "P2_1/c", "property": "electronic permittivity and Born charges", "method": {"name": "HSE06 perturbation theory, with the ions held, on the structure from r²SCAN", "program": "dft", "known_error": "In our tests of HSE06 on 19 crystals without moments, the electronic permittivity was typically 2% from the measured one, and at worst 35% too low."}, "notes": ["The indices and the reflectance, at normal incidence, hold well below the gap and above the vibrations, and the polarisability is by Clausius and Mossotti's relation. A single permittivity is a mean over directions, and the single index and the reflectance follow from the mean electronic permittivity. The principal indices are listed lowest first, and the birefringence is their spread.", "Tensors have x along a and y in the plane of a and b, and a Born tensor is that of the atom at its site's listed position, with a row for each direction of the field. An element's sites are numbered in the structure's order.", "The structure's stability wasn't tested in HSE06.", "The remaining notes are on the crystal's structure and ground state.", "In a wide-gap oxide of Ti, V, Nb, Ta, Mo or W, the gap in r²SCAN is typically 0 to 15% below the measured edge of absorption, by our tests."], "values": {"electronic_permittivity": 3.43, "refractive_index": 1.85, "principal_refractive_indices": [1.837, 1.839, 1.88], "birefringence": 0.043, "reflectance_below_the_gap": 0.089, "electronic_polarisability_Å3_per_formula_unit": 14.7, "electronic_permittivity_tensor": [[3.53, 0, 0.01], [0, 3.37, 0], [0.01, 0, 3.38]], "born_charges_e": [{"site": "Ti", "mean": 5.98, "tensor": [[6.52, 0.5, 1.3], [-0.43, 5.72, -0.95], [-1.21, -0.13, 5.69]]}, {"site": "As1", "mean": 4.45, "tensor": [[4.23, -0.56, -0.7], [0.48, 4.39, 0.71], [0.76, -0.65, 4.74]]}, {"site": "As2", "mean": 4.21, "tensor": [[4.29, -0.26, -0.58], [0.6, 4.46, 0.69], [0.63, -0.43, 3.89]]}, {"site": "O1", "mean": -2.24, "tensor": [[-1.17, -0.15, 0.16], [-0.02, -1.2, 1.01], [0.13, 0.51, -4.35]]}, {"site": "O2", "mean": -1.99, "tensor": [[-2.56, 1.36, -0.22], [1.24, -2.28, 0.26], [-0.11, 0.14, -1.14]]}, {"site": "O3", "mean": -2.17, "tensor": [[-3.08, -1.5, 0.37], [-1.41, -2.19, 0.27], [0.33, 0.21, -1.23]]}, {"site": "O4", "mean": -2.03, "tensor": [[-1.25, -0.14, 0.26], [-0.25, -1.82, 1.01], [0.4, 1.1, -3.01]]}, {"site": "O5", "mean": -1.92, "tensor": [[-1.09, 0.18, -0.12], [0.29, -2.48, 1.16], [-0.45, 1.2, -2.2]]}, {"site": "O6", "mean": -2.1, "tensor": [[-2.68, 1.35, -0.5], [1.29, -2.29, 0.51], [-0.48, 0.4, -1.32]]}, {"site": "O7", "mean": -2.19, "tensor": [[-3.21, 1.58, 0.04], [1.49, -2.31, -0.05], [0, 0.06, -1.05]]}]}, "structure": {"cell": {"a": 5.129, "b": 12.952, "c": 9.63, "beta": 120.93}, "sites": [["Ti", "4e", 0.1394, 0.1535, 0.3454], ["As", "4e", 0.2678, 0.6893, 0.5608], ["As", "4e", 0.3779, 0.0157, 0.6901], ["O", "4e", 0.031, 0.1802, 0.1261], ["O", "4e", 0.1399, 0.5344, 0.2414], ["O", "4e", 0.1832, 0.7417, 0.1787], ["O", "4e", 0.2232, 0.1151, 0.5627], ["O", "4e", 0.3153, 0.5622, 0.6305], ["O", "4e", 0.4087, 0.2252, 0.9265], ["O", "4e", 0.4819, 0.0727, 0.3796]], "relaxed_in": "r²SCAN", "starting_structure": "a measured one from the Crystallography Open Database"}, "ground_state": {"method": "r²SCAN", "program": "dft", "energy_above_hull_meV_per_atom": 0, "magnetic_order": "none"}, "run_times": {"this_property": ["HSE06 single point (40 atoms, 6 k-points): 17 s on 16 vCPUs (AMD EPYC).", "HSE06 DFPT permittivity and Born charges with their ground state (40 atoms, 6 k-points, further k-points of its own for the field's response): 1.8 min on 16 vCPUs (AMD EPYC).", "Together these used 34 vCPU-minutes."]}}